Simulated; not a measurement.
{"formula": "Ca3Cu2O4Cl2", "space_group": "I4/mmm", "property": "refractive index and optical absorption", "method": {"name": "r²SCAN by independent particles, moved to HSE06's gap, without excitons, local fields, phonons or spin–orbit coupling", "program": "dft", "known_error": "We have no test on magnets, and in our tests on 54 other crystals with direct gaps over 1.2 eV, it missed the refractive index measured below the gap by 3% on average."}, "notes": ["The onsets share the error of HSE06's gap. In our tests on nine magnetic oxides of copper, HSE06's gap was always wider than the measured one, by 1.4 eV on average.", "The remaining notes are on the crystal's structure and ground state.", "r²SCAN can choose the wrong magnetic order, or give one to a crystal that really has none."], "caution": "Some of these results are doubtful; see the notes after them.", "values": {"refractive_index_at_long_wavelengths": 2.12, "electronic_permittivity": 4.51, "refractive_index_at_589_nm": 2.26, "refractive_index_at_589_nm_by_polarisation": {"across c": 2.42, "along c": 1.89}, "birefringence_at_long_wavelengths": 0.389, "birefringence_at_589_nm": 0.535, "abbe_number": 9.4, "onset_of_direct_absorption_at_1_per_μm_eV": 3.63, "onset_above_band_gap_eV": 0.91, "onset_of_direct_absorption_at_10_per_μm_eV": 3.63, "direct_absorption_at_589_nm_per_μm": 0, "efficiency_of_an_ideal_solar_cell_0.5_μm_thick_by_direct_absorption_percent": 0.6}, "structure": {"cell": {"a": 3.841, "c": 21.506}, "sites": [["Ca", "2a", 0, 0, 0], ["Ca", "4e", 0, 0, 0.1457], ["Cu", "4e", 0, 0, 0.4293], ["O", "8g", 0, 0.5, 0.074], ["Cl", "4e", 0, 0, 0.2997]], "relaxed_in": "r²SCAN", "starting_structure": "a calculated one from the Materials Project"}, "ground_state": {"method": "r²SCAN", "program": "dft", "energy_above_hull_meV_per_atom": 0, "magnetic_order": "antiferromagnetic"}, "notes_on_the_results": {"notes": ["Every transition is moved up by 2.32 eV, which makes the least direct gap 3.63 eV, as in HSE06. The band gap in HSE06 is 2.72 eV, and without phonons nothing is absorbed between the two.", "The transition across r²SCAN's least direct gap is allowed: its Kane energy 2|p|²/m is 1.79 eV, as a mean over polarisations (2.7 across c and 0.00 along c). Several states lie at each end, and the Kane energy is summed over those at one end.", "The polarisations' onsets lie close together: their spread, from where one reaches 1 per μm to where all do, is 0.01 eV.", "Up to 11 eV, the mean ε₂, smoothed, has peaks of 15 at 3.7 eV, 1.8 at 4.8 eV, 1.2 at 5.8 eV and 2.1 at 7.5 eV.", "Sunlight (AM1.5G) offers 3.8 mA/cm² above the band gap of 2.72 eV, of which a film 500 nm thick on a mirror, with no reflection at its front, absorbs 0.3 by direct transitions. With only the radiative loss of a perfect absorber with that gap, a film's efficiency would be 0.6%. With so indirect a gap a real film also absorbs with a phonon's help, as silicon does, and could be far more efficient. That is as uncertain as the absorption near the edge.", "The shift exceeds the gap that it corrects, so the strength of the absorption near the edge is uncertain. Where that absorption is strong, the index is uncertain too, even at long wavelengths. In a magnet one shift for all transitions is crude, and those within an ion's own shell, which colour many such crystals, are missing.", "The remaining notes are on the crystal's structure and ground state.", "Without a U, the gap in r²SCAN of a compound with moments on an open d shell can be several times too narrow."]}, "run_times": {"this_property": ["HSE06 single point with band energies (22 atoms, 20 k-points, bands at 4 k-points, spin-polarised): 61 s on 16 vCPUs (AMD EPYC).", "r²SCAN single point with independent-particle optics, 2 runs (22 atoms, 128 k-points, spin-polarised): 35 s (1 k-point for the optics, 59 empty bands) and 36 min (98 empty bands) on 16 vCPUs (AMD EPYC).", "Together these used 10 vCPU-hours."]}}